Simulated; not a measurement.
{"formula": "FeGeOSe", "space_group": "P2_12_12_1", "property": "band gap", "method": {"name": "HSE06, without phonons or spin–orbit coupling", "program": "dft", "known_error": "In our tests on 44 magnetic insulators of 3d metals, HSE06 missed the measured gap, mostly an edge of absorption, by 0.7 eV on average, and was usually too wide."}, "notes": ["HSE06's band edges were sought on its k-mesh, at points where the ground state's bands lie at or near their edges, and where its own levels pointed to a narrower gap. So a place that symmetry doesn't fix is usually taken from those bands, and is only rough.", "Coordinates of k are in the reciprocal axes of the conventional cell.", "The remaining notes are on the crystal's structure and ground state.", "r²SCAN can choose the wrong magnetic order, or give one to a crystal that really has none."], "caution": "The crystal's structure or ground state is in some doubt; see the notes after the results.", "structure": {"cell": {"a": 6.095, "b": 4.765, "c": 9.823}, "sites": [["Fe", "4a", 0.0723, 0.1856, 0.434], ["Ge", "4a", -0.003, 0.2497, 0.9019], ["O", "4a", 0.1254, 0.9238, 0.9611], ["Se", "4a", 0.22, 0.5266, 0.241]], "relaxed_in": "r²SCAN", "starting_structure": "a calculated one from the Open Quantum Materials Database"}, "values": {"band_gap_eV": 1.75, "gap_type": "direct", "valence_top_at": "near k = (0.09, 0, 0)", "conduction_bottom_at": "near k = (0.09, 0, 0)", "least_direct_gap_eV": 1.75}, "ground_state": {"method": "r²SCAN", "program": "dft", "energy_above_hull_meV_per_atom": 190, "band_gap_eV": 0.72, "magnetic_order": "antiferromagnetic"}, "notes_on_the_results": {"notes": ["The remaining notes are on the crystal's structure and ground state.", "The crystal's relaxation moved far from the starting structure."]}, "run_times": {"this_property": ["HSE06 single point with band energies (16 atoms, 32 k-points, bands at 5 k-points, spin-polarised): 2.4 min on 16 vCPUs (Intel Xeon)."]}}